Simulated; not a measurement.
{"formula": "Y2IrSi2", "space_group": "C2/m", "property": "surface energy and work function", "of": {"face": "(2 0 -1)", "termination": "Y, with YSi at 0.33 Å beneath it as cut"}, "method": {"name": "r²SCAN on a slab", "program": "dft", "known_error": "In our r²SCAN tests on four faces of Fe and Ni, work functions were 0.25 to 1.0 eV too low, and Fe's mean surface energy matched measurement; other magnets' are untested."}, "notes": ["The slab was started in the crystal's magnetic order, and no other was tried at the face.", "The surface stress is rough: in our test on one face of a metal, it went from 0.8 to 1.9 N/m with the mesh and the thickness.", "The cut breaks 19.0 Y–Y (3.53 to 3.67 Å), 16.3 Y–Si (3.08 to 3.20 Å) and 5.4 Y–Ir (3.15 Å) bonds per nm², for the two new faces together.", "The slab is bare and stoichiometric. A learned potential (PET-OMat) chose its cut and starting positions, from which r²SCAN relaxed it. A reconstruction may have been missed, and no other thickness was tried.", "The values leave out spin–orbit coupling.", "The remaining notes are on the crystal's structure and ground state.", "r²SCAN can give a metal moments that are too large, or that the real one lacks, and can choose the wrong order."], "values": {"surface_energy_J_per_m2": 1.09, "work_function_eV": 2.81, "tensile_surface_stress_averaged_over_directions_N_per_m": 1.8, "outer_atoms_move_out_from_slab_middle_A": {"Y": -0.03}}, "structure": {"cell": {"a": 10.656, "b": 4.197, "c": 10.041, "beta": 119.28}, "sites": [["Y", "4i", 0.0067, 0, 0.1793], ["Y", "4i", 0.1854, 0, 0.6041], ["Ir", "4i", 0.2725, 0, 0.1223], ["Si", "4i", 0.3556, 0, 0.9346], ["Si", "4i", 0.4951, 0, 0.6251]], "relaxed_in": "r²SCAN", "starting_structure": "a calculated one, made by putting other elements into a structure from the Materials Project or the Crystallography Open Database and relaxing it with the learned potential PET-OMat", "slab": {"atoms": 20, "thickness_A": 10.6, "surface_cell": {"a": 4.2, "b": 9.02, "gamma": 103.5}}}, "ground_state": {"method": "r²SCAN", "program": "dft", "energy_above_hull_meV_per_atom": 0, "magnetic_order": "ferromagnetic"}, "run_times": {"this_property": ["The learned potential PET-OMat, first guess at the structure, which DFT may not use (10 atoms): 19 s on 4 vCPUs (AMD EPYC).", "The learned potential PET-OMat, screening and relaxations of candidate slabs, 3 runs (at most 96 atoms): from 24 s (1 face) to 3.4 min (14 faces) on 16 vCPUs, summing to 4.2 min.", "r²SCAN relaxation in a fixed cell, 3 runs (spin-polarised, cell with vacuum): from 55 s (20 atoms, 81 k-points, 6 steps) to 3.0 min (50 atoms, 16 k-points, 7 steps) on 16 vCPUs, summing to 5.3 min.", "r²SCAN single point, 6 runs (spin-polarised): from 54 s (10 atoms, 1,014 k-points) to 3.1 min (20 atoms, 169 k-points, cell with vacuum) on 16 vCPUs, summing to 12 min.", "Together these used 5.8 vCPU-hours.", "These runs were for 3 cuts of its faces together."]}}